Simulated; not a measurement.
{"formula": "Cu12VAs3S16", "space_group": "R3c", "property": "Bader charges", "method": {"name": "r²SCAN, with Bader's analysis of the density", "program": "our DFT code", "known_error": "In our tests on over 100 crystals, our DFT code's and VASP's mean charges of an element differed by 0.01 e in the median, and by about 0.3 e at most, in perchlorates, where our DFT code's match a calculation with all the electrons."}, "notes": ["Sites are numbered by element in the order of the structure's list, and are given only where an element's atoms differ by 0.05 e or more.", "A Bader charge is not an oxidation state: in a salt it's usually smaller, and in an alloy it also counts how the atoms share the space.", "Our own script averages the atoms' charges, and gives any maximum of the density on a bond between two like atoms of a non-metal or metalloid to those atoms.", "The remaining notes are on the crystal's structure and ground state.", "r²SCAN puts Cu's and Ag's filled d levels too high, so such a compound's gap is typically 0.6 to 1.1 eV too narrow, and can close."], "values": {"mean_charges_e": {"Cu": 0.56, "V": 1.46, "As": 1.03, "S": -0.7}, "charges_of_unlike_sites_e": {"S1": -0.75, "S2": -0.68, "S3": -0.67, "S4": -0.62, "S5": -0.85, "S6": -0.68}, "mean_basin_volumes_Å3": {"Cu": 13.4, "V": 9.2, "As": 15.3, "S": 22.7}}, "structure": {"cell": {"a": 14.851, "c": 18.169}, "sites": [["Cu", "18b", 0.0019, 0.2458, 0.0028], ["Cu", "18b", 0.002, 0.5005, 1], ["Cu", "18b", 0.0851, 0.1714, 0.6617], ["Cu", "18b", 0.1706, 0.084, 0.3354], ["V", "6a", 0, 0, 0.249], ["As", "18b", 0.0021, 0.2504, 0.5017], ["S", "6a", 0, 0, 0.3695], ["S", "18b", 0.0009, 0.2547, 0.3773], ["S", "18b", 0.0017, 0.2524, 0.8765], ["S", "18b", 0.0744, 0.1602, 0.5368], ["S", "18b", 0.1618, 0.0801, 0.2089], ["S", "18b", 0.1668, 0.3365, 0.209]], "relaxed_in": "r²SCAN", "starting_structure": "a calculated one from the Materials Project"}, "ground_state": {"method": "r²SCAN", "program": "our DFT code", "energy_above_hull_meV_per_atom": 22, "magnetic_order": "none"}, "run_times": {"this_property": ["Our DFT code, r²SCAN single point with Bader charges (64 atoms, 32 k-points): 2.0 min on 16 vCPUs (Intel Xeon)."]}}